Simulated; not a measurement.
{"formula": "SrY4S5", "space_group": "C2/m", "property": "orbital make-up of the electronic states", "method": {"name": "r²SCAN, with Löwdin's projections of the states", "program": "our DFT code", "known_error": "In our tests on 61 crystals, our DFT code and VASP agreed within 0.05 eV on a centre and 1 point on a share nine times in ten, but another choice of orbitals often changes a share by 10 to 60% of itself, and typically moves a centre by 0.1 eV, or by 0.3 for an early metal's d and 0.7 for a metal's p."}, "notes": ["Our DFT code projects the states on free atoms' orbitals, made orthogonal by Löwdin's method, and our own script averages over energy, so counts and shares are approximate.", "A shell's centre is the mean energy of the middle 80% of its filled states, over all its element's atoms, and its marks are the means around their 10% and 90% points. Its count includes its share of the bonds, so a formally empty shell has one too.", "Energies are from the Fermi level, and states are counted down to −17 eV. A shell may have gaps between its marks, so its centre is a mean and needn't be a level. Weight in a distant band can pull a mark far out, and the centre too.", "Densities of states are of both spins, and are converged to about 5%, except beside narrow peaks and in dips. Those at the Fermi level are averaged over about 0.1 eV, so beside a steep edge they take in its tail.", "The rest of the states lies in shells that aren't named, such as most elements' outer s, or in no orbital, as between the atoms. Most metals' empty p shells aren't projected on, so their neighbours' counts and shares take in part of that weight.", "The empty d shell of Sr is projected on for the shares, and not for the counts.", "The d shells of Sr and Y are wide enough to take in part of the neighbours' states, so their weight in the filled states and at the Fermi level can be too high."], "values": {"filled_shells": {"Y 4d": {"electrons_per_atom": 2.2, "centre_eV": null, "lower_mark_eV": null, "upper_mark_eV": -0.3}, "S 3p": {"electrons_per_atom": 4.8, "centre_eV": -5.32, "lower_mark_eV": -6.4, "upper_mark_eV": -4.4}}, "states_at_the_fermi_level_per_eV_per_atom": 0.38, "mean_states_per_eV_per_atom_in_ranges_from_the_fermi_level": {"−1.5 to 0 eV": 0.24, "−0.3 to 0 eV": 0.33, "0 to 0.3 eV": 0.42, "0 to 1.5 eV": 0.55}, "shares_at_the_fermi_level_percent": {"Y 4d": 77, "S 3p": 8, "Sr 4d": 7, "the rest": 8}, "states_at_the_fermi_level_per_eV_per_atom_of_its_element": {"Sr 4d": 0.27, "Y 4d": 0.72, "S 3p": 0.061}}, "structure": {"cell": {"a": 13.189, "b": 3.955, "c": 9.745, "beta": 119.55}, "sites": [["Sr", "2a", 0, 0, 0], ["Y", "4i", 0.1973, 0, 0.7863], ["Y", "4i", 0.4042, 0, 0.597], ["S", "2c", 0, 0, 0.5], ["S", "4i", 0.2014, 0, 0.3095], ["S", "4i", 0.3902, 0, 0.1028]], "relaxed_in": "r²SCAN", "starting_structure": "a calculated one from the Alexandria database"}, "ground_state": {"method": "r²SCAN", "program": "our DFT code", "energy_above_hull_meV_per_atom": 24, "magnetic_order": "none"}, "notes_on_the_results": {"notes": ["Part of Y 4d lies far down, among the s bands, which pull its lower mark down to −11.4 eV, and can pull its centre too, which comes out at −4.08 eV, so neither is given as a value.", "Within 1.5 eV of the Fermi level the density of states, per eV and atom and averaged over about 0.1 eV, is highest (0.81) at the upper end of that range. Within 1.5 eV of the Fermi level it is lowest (0.12) at the lower end of that range."]}, "run_times": {"this_property": ["Our DFT code, r²SCAN single point with density of states, 2 runs (10 atoms, 10×10×10 k-mesh, 18×18×18 k-mesh for the density of states): 91 s to 1.9 min each on 16 vCPUs (AMD EPYC).", "Of these, the runs added for the analysis of the shells (methods run: r²SCAN) used 24 vCPU-minutes.", "Of these, the runs added for the analysis of the Fermi level (methods run: r²SCAN) used 31 vCPU-minutes.", "A calculation may also rest on runs that weren't added for it."]}}